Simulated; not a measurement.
{"formula": "Rb2PbSnCl6", "space_group": "P2_1/c", "property": "lattice thermal conductivity", "of": {"temperature_K": 300}, "method": {"name": "harmonic phonons by finite displacements in r²SCAN+rVV10", "program": "Our DFT code for the forces and phonopy 4.13 for the interpolation, with our own scripts for the force constants and sums", "known_error": "In our tests of r²SCAN, 11 of 136 crystals with a measured structure had an imaginary mode, and in 7 crystals whose lowest mode was at 20i to 73i cm⁻¹, VASP's lay within 9 cm⁻¹ of it."}, "notes": ["The vibrations are calculated without spin–orbit coupling, which can shift them with such heavy atoms.", "The remaining notes are on the crystal's structure and ground state.", "Without spin–orbit coupling, the gap in r²SCAN+rVV10 of a halide of Tl or Pb is typically about 10% too narrow.", "With spin–orbit coupling a gap in r²SCAN+rVV10 is usually too narrow, so it needn't be nearer the real one than the gap without."], "caution": "Some of these results are doubtful; see the notes after them.", "structure": {"cell": {"a": 7.365, "b": 7.983, "c": 13.099, "beta": 124.07}, "sites": [["Rb", "4e", 0.28, 0.0811, 0.7503], ["Pb", "2a", 0, 0, 0], ["Sn", "2d", 0.5, 0, 0.5], ["Cl", "4e", 0.1502, 0.0271, 0.2529], ["Cl", "4e", 0.2393, 0.6923, 0.0512], ["Cl", "4e", 0.3691, 0.1971, 0.0519]], "relaxed_in": "r²SCAN+rVV10", "starting_structure": "a calculated one from the Alexandria database"}, "values": {"conductivity_W_per_m_K": null}, "ground_state": {"method": "r²SCAN+rVV10", "program": "our DFT code", "energy_above_hull_meV_per_atom": 32, "magnetic_order": "none"}, "notes_on_the_results": {"notes": ["No conductivity was calculated, since the Boltzmann equation needs every phonon to be real.", "There are imaginary modes at 3 of the 8 wavevectors that were calculated. The lowest calculated mode is 23i cm⁻¹ at Γ. It has 72% of its kinetic energy on Cl and 19% on Rb. Cl moves furthest. So the crystal would probably distort at 0 K, unless zero-point motion prevents it. Heat can make such a structure stable, which harmonic phonons can't show."]}, "run_times": {"this_property": ["Our DFT code, r²SCAN+rVV10 single point, 145 runs: from 14 s (20 atoms, 48 k-points) to 2.2 min (40 atoms, 24 k-points) on 16 vCPUs (Intel Xeon), summing to 1.8 h.", "Our DFT code, r²SCAN DFPT permittivity and Born charges with their ground state (20 atoms, 24 k-points, further k-points of its own for the field's response): 94 s on 16 vCPUs (Intel Xeon).", "phonopy, phonon spectrum and thermal properties from given force constants (20 atoms): 6 s on 4 vCPUs (AMD EPYC).", "phonopy, phonon density of states from given force constants (20 atoms): 3 s on 4 vCPUs (AMD EPYC).", "Together these used 29 vCPU-hours."]}}